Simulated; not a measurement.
{"material": "Y₂In on ZnSe(001)", "family": "metallic compounds on III–V and II–VI semiconductors", "design": {"semiconductor": "ZnSe", "face": "(001)", "contact": "Y2In"}, "name": "Y₂In on ZnSe(001)", "semiconductor": "ZnSe", "semiconductor_face": "(001)", "contact": "Y2In", "contact_structure": "relaxed from COD 1539401", "contact_space_group": "P6_3/mmc", "spin": "none, so any magnetic order is left out", "terminating_element": null, "segregated_element": null, "method": "Periodic cells of alternating semiconductor and contact, each with two interfaces and its own orientation of the contact, which takes the strain. The learned potential PET-MAD chose each cell's endings and arrangement. Our DFT code then relaxed all but the semiconductor's middle in r²SCAN (PAW, 480 eV). A barrier joins r²SCAN's Fermi level to the bulk's HSE06 band edges through the electrostatic potential in that middle, with spin–orbit coupling in the valence edge. It and the interface energy are means of the cell's two interfaces. The interface energy is against the bulk semiconductor and the strained contact, whose strain energy is the learned potential's, at the chemical potentials given, which are in the middle of any range that is left free, and against the pure element for any added atoms. That with no reservoir has each cell at the potentials that favour it least, of those that the two crystals allow. A relaxation has settled once its forces are under 0.12 eV/Å and the next step promises under 0.03 eV, or once they are under 0.35 eV/Å and two steps have gained under 0.03 eV.", "check_against_measurements": {"summary": "This method failed its comparison with measurements on such contacts. Against 47 published barriers of cleanly laid contacts on III–V crystals, nearly all pure metals and two on an antimony-covered face, it was 0.30 eV off (root mean square), and 0.19 eV too low on average. The difference between two contacts on one crystal was 0.22 eV off, which is worse than the 0.17 eV of predicting none, though the difference between two semiconductors under one metal did beat that. These compounds, the ordered alloys and interface energies are unchecked. So these values are this method's, and aren't known to be a real contact's.", "properties": {}}, "notes": ["every interface is clean and at 0 K; the search lets the outer 3 to 4 Å of each crystal mix, which for a reactive metal can take up most or all of the contact, as that may be only 11 Å thick", "the search is short and can miss the lowest arrangement, and the barriers have no image lowering or band bending", "the k-mesh is shifted to leave out the zone's centre, so states at a band's very edge aren't sampled; a negative barrier means that the Fermi level lies in the band, and its size is rough", "VASP supplied the band edges' small steps from the k-mesh to the true extrema, and the spin–orbit shift", "the comparison with measurements above has no II–VI crystal; in a separate one, electron barriers on ZnS, ZnTe and CdTe were nearly 0.4 eV too low"], "caution": "Some of these results are doubtful; see the notes after them.", "electron_barrier_eV": 0.42, "hole_barrier_eV": 1.87, "hse06_band_gap_eV": 2.29, "interface_energy_J_per_m2": -1.89, "interface_energy_with_no_reservoir_J_per_m2": -0.98, "values_are": "means over the cells", "cells_without_a_result": 0, "barrier_standard_error_eV": 0.22, "barrier_standard_error_is": "from the difference between a cell's two interfaces", "chemical_potentials_against_the_elements_eV": {"Zn": -0.85, "Se": -0.85, "Y": -0.38, "In": -0.76}, "cells": [{"contact_face": "(10-11)", "contact_strains_percent": [5.1, 3.3], "area_angstrom2": 48.2, "formula": "In6Se29Y16Zn24", "electron_barrier_eV": 0.52, "hole_barrier_eV": 1.77, "interface_energy_J_per_m2": -2.03, "rough_electron_barriers_at_the_semiconductors_upper_and_lower_faces_from_the_field_in_its_middle_eV": [-0.11, 1.15], "k_mesh": [6, 4, 1], "largest_force_eV_per_angstrom": 0.094, "relaxation_settled": true, "thickest_mixed_layer_angstrom": 5.3, "contact_atoms": 22, "contact_atoms_over_3.6_angstrom_from_the_semiconductors": 4, "structure_from_the_learned_potential": {"lattice_angstrom": [[4.007, 4.007, 0.0], [-8.015, 4.007, 0.0], [-0.527, 2.612, 38.164]], "species": ["In", "In", "Y", "Se", "Zn", "Se", "Y", "Se", "Se", "Y", "Se", "Zn", "Zn", "Se", "Se", "Se", "Zn", "Zn", "Zn", "Se", "Se", "Se", "Zn", "Zn", "Zn", "Se", "Se", "Se", "Zn", "Zn", "Zn", "Se", "Se", "Se", "Zn", "Zn", "Zn", "Se", "Se", "Se", "Zn", "Zn", "Zn", "Se", "Se", "Se", "Zn", "Zn", "Zn", "Se", "Se", "Se", "Y", "Y", "Zn", "Se", "Zn", "Y", "Se", "Y", "Y", "Zn", "Se", "In", "Y", "In", "Y", "Y", "Y", "In", "Y", "In", "Y", "Y", "Y"], "cartesian_positions_angstrom": [[-3.669, 6.436, -15.698], [0.933, 3.268, -14.96], [-3.795, 2.507, -14.504], [-1.531, 4.104, -14.144], [-5.299, 5.767, -13.611], [-6.19, 3.532, -13.65], [-0.699, 0.721, -13.086], [-3.334, 2.091, -11.721], [-4.305, 6.286, -11.444], [-1.84, 4.753, -11.288], [0.047, 2.464, -11.094], [-6.003, 5.951, -9.707], [-1.819, 1.899, -9.624], [-6.011, 3.821, -8.652], [-2.045, 4.068, -8.528], [2.033, 3.947, -8.322], [-4.126, 4.026, -7.143], [-7.859, 3.987, -7.076], [-0.049, 4.031, -7.029], [-4.004, 5.99, -5.661], [0.002, 1.996, -5.662], [-0.006, 6.046, -5.666], [-2.004, 2.004, -4.25], [-2.004, 6.011, -4.25], [2.004, 2.004, -4.25], [-2.004, 4.007, -2.834], [-6.011, 4.007, -2.834], [2.004, 4.007, -2.834], [0.0, 0.0, -1.417], [0.0, 4.007, -1.417], [-4.007, 4.007, -1.417], [0.0, 2.004, 0.0], [0.0, 6.011, 0.0], [-4.007, 6.011, 0.0], [-2.004, 6.011, 1.417], [2.004, 2.004, 1.417], [-2.004, 2.004, 1.417], [-6.011, 4.007, 2.834], [2.004, 4.007, 2.834], [-2.004, 4.007, 2.834], [0.0, 4.007, 4.25], [-4.007, 4.007, 4.25], [-8.014, 4.007, 4.25], [0.03, 6.008, 5.647], [-4.029, 6.018, 5.751], [-0.013, 1.999, 5.691], [-2.014, 2.056, 7.06], [-1.913, 6.073, 7.041], [-6.102, 5.875, 7.114], [-2.132, 4.062, 8.449], [2.082, 4.046, 8.593], [-6.01, 3.923, 8.738], [-4.128, 5.979, 9.707], [-0.096, 3.921, 10.349], [-0.604, 0.73, 10.892], [-2.598, 4.958, 11.816], [1.318, 1.672, 11.946], [-4.902, 3.241, 12.539], [1.022, 5.037, 12.762], [-4.446, 7.1, 13.418], [-1.188, 3.107, 13.645], [-6.516, 5.449, 14.451], [-1.998, 6.013, 15.02], [-4.148, 4.337, 15.38], [0.604, 5.183, 15.665], [-0.383, 1.312, 16.248], [2.303, 2.609, 17.255], [-5.942, 3.136, 17.673], [-2.204, 3.623, 17.724], [0.359, 5.056, 19.056], [-0.216, 1.157, 19.392], [-4.311, 5.577, 19.863], [-1.793, 7.067, 21.14], [-2.031, 3.523, 21.117], [1.502, 3.412, 21.636]]}, "structure_relaxed_in_r2scan": {"lattice_angstrom": [[4.007, 4.007, 0.0], [-8.015, 4.007, 0.0], [-0.538, 2.672, 38.233]], "species": ["In", "In", "Y", "Se", "Zn", "Se", "Y", "Se", "Se", "Y", "Se", "Zn", "Zn", "Se", "Se", "Se", "Zn", "Zn", "Zn", "Se", "Se", "Se", "Zn", "Zn", "Zn", "Se", "Se", "Se", "Zn", "Zn", "Zn", "Se", "Se", "Se", "Zn", "Zn", "Zn", "Se", "Se", "Se", "Zn", "Zn", "Zn", "Se", "Se", "Se", "Zn", "Zn", "Zn", "Se", "Se", "Se", "Y", "Y", "Zn", "Se", "Zn", "Y", "Se", "Y", "Y", "Zn", "Se", "In", "Y", "In", "Y", "Y", "Y", "In", "Y", "In", "Y", "Y", "Y"], "cartesian_positions_angstrom": [[-3.651, 6.393, -15.775], [0.999, 3.324, -14.914], [-3.823, 2.453, -14.504], [-1.564, 4.043, -14.086], [-5.264, 5.79, -13.632], [-6.208, 3.575, -13.763], [-0.677, 0.778, -13.113], [-3.413, 2.1, -11.674], [-4.275, 6.318, -11.465], [-1.868, 4.704, -11.265], [0.037, 2.45, -11.058], [-5.975, 5.952, -9.73], [-1.85, 1.885, -9.634], [-6.009, 3.836, -8.624], [-2.055, 4.052, -8.488], [2.033, 3.945, -8.31], [-4.129, 4.031, -7.137], [-7.86, 4.002, -7.075], [-0.053, 4.028, -7.037], [-4.002, 5.999, -5.649], [0.002, 2.003, -5.646], [-0.009, 6.044, -5.654], [-2.004, 2.004, -4.25], [-2.004, 6.011, -4.25], [2.004, 2.004, -4.25], [-2.004, 4.007, -2.834], [-6.011, 4.007, -2.834], [2.004, 4.007, -2.834], [0.0, 0.0, -1.417], [0.0, 4.007, -1.417], [-4.007, 4.007, -1.417], [0.0, 2.004, 0.0], [0.0, 6.011, 0.0], [-4.007, 6.011, 0.0], [-2.004, 6.011, 1.417], [2.004, 2.004, 1.417], [-2.004, 2.004, 1.417], [-6.011, 4.007, 2.834], [2.004, 4.007, 2.834], [-2.004, 4.007, 2.834], [0.0, 4.007, 4.25], [-4.007, 4.007, 4.25], [-8.014, 4.007, 4.25], [0.036, 6.005, 5.627], [-4.027, 6.014, 5.727], [-0.03, 1.999, 5.659], [-2.016, 2.05, 7.078], [-1.896, 6.068, 7.053], [-6.125, 5.877, 7.089], [-2.13, 4.056, 8.45], [2.061, 4.006, 8.516], [-6.013, 3.932, 8.669], [-4.144, 6.039, 9.684], [-0.062, 3.922, 10.352], [-0.549, 0.782, 10.939], [-2.609, 4.992, 11.809], [1.4, 1.704, 11.935], [-4.895, 3.255, 12.534], [1.017, 5.044, 12.762], [-4.365, 7.118, 13.462], [-1.214, 3.156, 13.681], [-6.529, 5.532, 14.424], [-1.964, 6.012, 15.02], [-4.146, 4.345, 15.376], [0.636, 5.173, 15.682], [-0.345, 1.274, 16.255], [2.346, 2.611, 17.275], [-5.882, 3.122, 17.724], [-2.157, 3.607, 17.678], [0.359, 5.015, 19.05], [-0.177, 1.181, 19.413], [-4.426, 5.536, 19.965], [-1.863, 6.965, 21.229], [-2.17, 3.452, 21.017], [1.455, 3.487, 21.678]]}}, {"contact_face": "(10-10)", "contact_strains_percent": [3.9, -1.2], "area_angstrom2": 112.4, "formula": "In12Se65Y37Zn55", "electron_barrier_eV": 0.34, "hole_barrier_eV": 1.95, "interface_energy_J_per_m2": -1.83, "rough_electron_barriers_at_the_semiconductors_upper_and_lower_faces_from_the_field_in_its_middle_eV": [0.11, 0.58], "k_mesh": [4, 2, 1], "largest_force_eV_per_angstrom": 0.068, "relaxation_settled": true, "thickest_mixed_layer_angstrom": 5.7, "contact_atoms": 49, "contact_atoms_over_3.6_angstrom_from_the_semiconductors": 13, "structure_from_the_learned_potential": {"lattice_angstrom": [[4.007, 8.015, 0.0], [-12.022, 4.007, 0.0], [-3.455, -2.638, 37.036]], "species": ["Zn", "Y", "In", "In", "Y", "In", "Zn", "Y", "Y", "Y", "Y", "Y", "Y", "Se", "Se", "Y", "Se", "Se", "Se", "Se", "Zn", "Y", "Se", "Se", "Y", "Y", "Zn", "Y", "Zn", "Zn", "Zn", "Se", "Se", "Se", "Se", "Se", "Se", "Se", "Zn", "Zn", "Zn", "Zn", "Zn", "Zn", "Zn", "Se", "Se", "Se", "Se", "Se", "Se", "Se", "Zn", "Zn", "Zn", "Zn", "Zn", "Zn", "Zn", "Se", "Se", "Se", "Se", "Se", "Se", "Se", "Zn", "Zn", "Zn", "Zn", "Zn", "Zn", "Zn", "Se", "Se", "Se", "Se", "Se", "Se", "Se", "Zn", "Zn", "Zn", "Zn", "Zn", "Zn", "Zn", "Se", "Se", "Se", "Se", "Se", "Se", "Se", "Zn", "Zn", "Zn", "Zn", "Zn", "Zn", "Zn", "Se", "Se", "Se", "Se", "Se", "Se", "Se", "Zn", "Zn", "Zn", "Zn", "Zn", "Zn", "Zn", "Zn", "Se", "Se", "Se", "Se", "Se", "Se", "Se", "Zn", "Zn", "Y", "Se", "Y", "Y", "Se", "Se", "Zn", "Y", "Se", "Y", "Se", "Se", "Se", "Se", "Zn", "Y", "Y", "Y", "Y", "Zn", "Y", "In", "Y", "Y", "In", "In", "In", "In", "In", "Y", "Y", "Y", "Y", "Y", "Y", "Y", "Y", "Y", "Y", "Y", "Y", "In", "In", "In"], "cartesian_positions_angstrom": [[-4.419, 5.328, -16.066], [-4.082, 2.233, -15.834], [-10.33, 4.438, -15.978], [0.828, 6.905, -15.801], [1.221, 3.694, -15.971], [-5.779, 7.618, -15.301], [-6.022, 3.972, -14.745], [-8.034, 9.663, -14.609], [-4.459, 10.424, -14.622], [-2.27, 7.9, -14.597], [-1.021, 0.978, -14.094], [-8.067, 5.934, -13.929], [-2.714, 4.361, -13.661], [-9.904, 7.905, -13.367], [-3.768, 1.297, -13.1], [0.537, 6.141, -12.667], [-0.642, 3.003, -12.028], [-8.944, 3.954, -12.121], [-3.736, 8.802, -12.136], [3.394, 6.969, -12.087], [-2.322, 6.691, -11.968], [-6.09, 3.158, -11.931], [-7.331, 7.082, -11.376], [-3.99, 4.859, -11.197], [-10.053, 6.28, -10.774], [-6.217, 9.799, -10.801], [-1.483, 9.275, -9.93], [-2.762, 2.226, -10.384], [-5.909, 6.037, -9.69], [-1.13, 5.907, -9.889], [1.366, 6.077, -9.754], [-10.147, 4.027, -8.824], [-6.152, 3.912, -8.602], [-9.935, 8.013, -8.55], [1.955, 8.141, -8.557], [-5.848, 8.137, -8.467], [-1.906, 3.991, -8.433], [-2.036, 7.691, -8.277], [-8.165, 4.046, -7.215], [-4.078, 4.031, -7.156], [-11.993, 4.018, -7.177], [-7.925, 8.035, -7.087], [0.104, 3.948, -7.023], [0.028, 8.009, -7.006], [-4.011, 8.046, -6.891], [0.018, 1.948, -5.674], [0.027, 5.978, -5.653], [-8.027, 6.007, -5.724], [-8.009, 10.049, -5.715], [-4.016, 2.041, -5.691], [-4.032, 5.97, -5.653], [-4.017, 10.115, -5.673], [-6.011, 10.018, -4.25], [-10.018, 6.011, -4.25], [-6.011, 2.004, -4.25], [-6.011, 6.011, -4.25], [2.004, 6.011, -4.25], [-2.004, 2.004, -4.25], [-2.004, 6.011, -4.25], [-10.018, 4.007, -2.834], [-10.018, 8.014, -2.834], [-6.011, 4.007, -2.834], [-6.011, 8.014, -2.834], [2.004, 8.014, -2.834], [-2.004, 4.007, -2.834], [-2.004, 8.014, -2.834], [-4.007, 8.014, -1.417], [-8.014, 4.007, -1.417], [0.0, 8.014, -1.417], [-4.007, 4.007, -1.417], [-8.014, 8.014, -1.417], [0.0, 0.0, -1.417], [0.0, 4.007, -1.417], [-4.007, 10.018, 0.0], [-8.014, 6.011, 0.0], [-4.007, 2.004, 0.0], [-4.007, 6.011, 0.0], [-8.014, 10.018, 0.0], [0.0, 2.004, 0.0], [0.0, 6.011, 0.0], [-2.004, 6.011, 1.417], [-2.004, 10.018, 1.417], [2.004, 6.011, 1.417], [-2.004, 2.004, 1.417], [-6.011, 6.011, 1.417], [-6.011, 10.018, 1.417], [-10.018, 6.011, 1.417], [-2.004, 8.014, 2.834], [-6.011, 4.007, 2.834], [2.004, 8.014, 2.834], [-2.004, 4.007, 2.834], [-6.011, 8.014, 2.834], [-10.018, 4.007, 2.834], [-10.018, 8.014, 2.834], [0.0, 4.007, 4.25], [0.0, 8.014, 4.25], [-8.014, 8.014, 4.25], [0.0, 0.0, 4.25], [-4.007, 4.007, 4.25], [-4.007, 8.014, 4.25], [-8.014, 4.007, 4.25], [-0.007, 6.012, 5.692], [-3.935, 1.986, 5.665], [-8.016, 10.022, 5.691], [0.005, 1.998, 5.693], [-4.079, 6.006, 5.681], [-4.064, 10.037, 5.654], [-7.951, 6.013, 5.747], [-1.995, 10.027, 6.894], [-2.051, 5.814, 7.008], [-10.002, 5.939, 7.062], [2.005, 6.047, 7.073], [-6.027, 10.035, 7.13], [-1.958, 2.034, 7.147], [-5.968, 6.172, 7.246], [-8.007, 4.284, 9.01], [-2.317, 7.984, 8.225], [-10.228, 3.982, 8.569], [-5.771, 3.912, 8.492], [-9.885, 8.036, 8.47], [-2.161, 3.972, 8.594], [-6.048, 8.196, 8.811], [2.068, 7.986, 8.707], [-0.206, 8.132, 9.143], [0.0, 3.718, 9.422], [-3.83, 8.487, 10.653], [-7.576, 5.779, 10.947], [-5.193, 3.978, 11.412], [-9.727, 4.699, 12.373], [-0.982, 8.924, 11.393], [0.23, 1.974, 11.072], [-6.976, 6.654, 13.287], [-8.293, 8.426, 10.81], [-3.187, 5.929, 11.209], [2.006, 8.383, 11.762], [-7.675, 10.678, 12.332], [1.144, 5.537, 12.011], [-3.715, 10.703, 12.574], [-2.794, 2.925, 12.806], [-4.469, 6.679, 13.186], [-1.189, 6.609, 13.179], [-5.761, 9.242, 13.826], [-0.029, 3.273, 13.521], [-5.292, 1.85, 14.141], [-5.634, 4.784, 14.33], [2.62, 5.898, 14.598], [-9.147, 6.745, 14.822], [-2.912, 4.393, 15.206], [-8.159, 3.737, 15.416], [-2.186, 0.847, 15.08], [-3.346, 7.611, 15.391], [-6.857, 10.086, 16.691], [-5.44, 3.52, 16.949], [0.044, 4.741, 16.37], [0.704, 1.204, 16.382], [-6.313, 6.829, 16.411], [-0.651, 7.863, 16.753], [-9.186, 7.838, 18.184], [-3.861, 9.306, 17.966], [-2.31, 2.496, 17.818], [2.322, 7.153, 18.163], [-8.111, 4.715, 18.814], [-3.428, 5.808, 18.411], [-6.765, 10.38, 19.826], [-5.176, 2.98, 19.98], [-0.203, 4.824, 19.493], [0.548, 1.556, 19.501], [-6.146, 7.124, 19.617], [-0.841, 7.92, 19.802]]}, "structure_relaxed_in_r2scan": {"lattice_angstrom": [[4.007, 8.015, 0.0], [-12.022, 4.007, 0.0], [-3.426, -2.65, 37.019]], "species": ["Zn", "Y", "In", "In", "Y", "In", "Zn", "Y", "Y", "Y", "Y", "Y", "Y", "Se", "Se", "Y", "Se", "Se", "Se", "Se", "Zn", "Y", "Se", "Se", "Y", "Y", "Zn", "Y", "Zn", "Zn", "Zn", "Se", "Se", "Se", "Se", "Se", "Se", "Se", "Zn", "Zn", "Zn", "Zn", "Zn", "Zn", "Zn", "Se", "Se", "Se", "Se", "Se", "Se", "Se", "Zn", "Zn", "Zn", "Zn", "Zn", "Zn", "Zn", "Se", "Se", "Se", "Se", "Se", "Se", "Se", "Zn", "Zn", "Zn", "Zn", "Zn", "Zn", "Zn", "Se", "Se", "Se", "Se", "Se", "Se", "Se", "Zn", "Zn", "Zn", "Zn", "Zn", "Zn", "Zn", "Se", "Se", "Se", "Se", "Se", "Se", "Se", "Zn", "Zn", "Zn", "Zn", "Zn", "Zn", "Zn", "Se", "Se", "Se", "Se", "Se", "Se", "Se", "Zn", "Zn", "Zn", "Zn", "Zn", "Zn", "Zn", "Zn", "Se", "Se", "Se", "Se", "Se", "Se", "Se", "Zn", "Zn", "Y", "Se", "Y", "Y", "Se", "Se", "Zn", "Y", "Se", "Y", "Se", "Se", "Se", "Se", "Zn", "Y", "Y", "Y", "Y", "Zn", "Y", "In", "Y", "Y", "In", "In", "In", "In", "In", "Y", "Y", "Y", "Y", "Y", "Y", "Y", "Y", "Y", "Y", "Y", "Y", "In", "In", "In"], "cartesian_positions_angstrom": [[-4.388, 5.423, -16.056], [-4.243, 2.053, -15.7], [-10.354, 4.472, -15.997], [0.749, 6.873, -15.787], [1.219, 3.674, -16.074], [-5.861, 7.719, -15.387], [-6.041, 4.005, -14.874], [-8.118, 9.721, -14.612], [-4.486, 10.47, -14.704], [-2.556, 7.725, -14.662], [-1.026, 0.98, -14.043], [-8.02, 5.974, -13.91], [-2.701, 4.297, -13.794], [-9.969, 7.879, -13.427], [-3.742, 1.203, -13.001], [0.461, 6.1, -12.584], [-0.674, 3.004, -11.968], [-8.867, 3.953, -12.11], [-3.746, 8.716, -12.104], [3.442, 6.944, -12.06], [-2.368, 6.565, -11.967], [-6.012, 2.989, -12.162], [-7.375, 7.122, -11.348], [-4.095, 4.794, -11.298], [-10.041, 6.315, -10.759], [-6.187, 9.797, -10.805], [-1.592, 9.38, -9.869], [-2.814, 2.249, -10.34], [-5.943, 5.977, -9.737], [-1.107, 6.048, -9.929], [1.447, 6.001, -9.817], [-10.124, 4.025, -8.795], [-6.132, 3.9, -8.538], [-9.92, 7.994, -8.484], [1.956, 8.107, -8.558], [-5.843, 8.094, -8.468], [-1.924, 4.077, -8.454], [-1.993, 7.752, -8.226], [-8.163, 4.052, -7.205], [-4.049, 4.057, -7.152], [-12.0, 4.02, -7.202], [-7.898, 8.022, -7.077], [0.069, 3.945, -7.047], [0.07, 8.026, -6.978], [-3.999, 8.056, -6.905], [0.013, 1.949, -5.666], [0.03, 5.973, -5.634], [-8.023, 6.005, -5.687], [-8.003, 10.052, -5.702], [-4.002, 2.059, -5.66], [-4.027, 5.985, -5.626], [-4.022, 10.116, -5.648], [-6.011, 10.018, -4.25], [-10.018, 6.011, -4.25], [-6.011, 2.004, -4.25], [-6.011, 6.011, -4.25], [2.004, 6.011, -4.25], [-2.004, 2.004, -4.25], [-2.004, 6.011, -4.25], [-10.018, 4.007, -2.834], [-10.018, 8.014, -2.834], [-6.011, 4.007, -2.834], [-6.011, 8.014, -2.834], [2.004, 8.014, -2.834], [-2.004, 4.007, -2.834], [-2.004, 8.014, -2.834], [-4.007, 8.014, -1.417], [-8.014, 4.007, -1.417], [0.0, 8.014, -1.417], [-4.007, 4.007, -1.417], [-8.014, 8.014, -1.417], [0.0, 0.0, -1.417], [0.0, 4.007, -1.417], [-4.007, 10.018, 0.0], [-8.014, 6.011, 0.0], [-4.007, 2.004, 0.0], [-4.007, 6.011, 0.0], [-8.014, 10.018, 0.0], [0.0, 2.004, 0.0], [0.0, 6.011, 0.0], [-2.004, 6.011, 1.417], [-2.004, 10.018, 1.417], [2.004, 6.011, 1.417], [-2.004, 2.004, 1.417], [-6.011, 6.011, 1.417], [-6.011, 10.018, 1.417], [-10.018, 6.011, 1.417], [-2.004, 8.014, 2.834], [-6.011, 4.007, 2.834], [2.004, 8.014, 2.834], [-2.004, 4.007, 2.834], [-6.011, 8.014, 2.834], [-10.018, 4.007, 2.834], [-10.018, 8.014, 2.834], [0.0, 4.007, 4.25], [0.0, 8.014, 4.25], [-8.014, 8.014, 4.25], [0.0, 0.0, 4.25], [-4.007, 4.007, 4.25], [-4.007, 8.014, 4.25], [-8.014, 4.007, 4.25], [-0.0, 6.009, 5.675], [-3.934, 1.987, 5.649], [-8.017, 10.019, 5.671], [0.004, 2.0, 5.675], [-4.077, 6.003, 5.659], [-4.068, 10.028, 5.638], [-7.946, 6.017, 5.723], [-1.999, 10.014, 6.898], [-2.047, 5.816, 7.002], [-9.996, 5.934, 7.054], [2.006, 6.05, 7.08], [-6.031, 10.005, 7.139], [-1.96, 2.018, 7.153], [-5.962, 6.146, 7.256], [-8.021, 4.265, 9.014], [-2.312, 7.966, 8.209], [-10.238, 3.975, 8.522], [-5.782, 3.902, 8.466], [-9.891, 8.031, 8.447], [-2.147, 3.972, 8.576], [-6.054, 8.154, 8.783], [2.066, 7.994, 8.678], [-0.204, 8.119, 9.153], [0.006, 3.696, 9.437], [-3.834, 8.446, 10.678], [-7.578, 5.728, 10.932], [-5.176, 4.037, 11.432], [-9.698, 4.718, 12.495], [-0.987, 8.966, 11.336], [0.298, 1.995, 11.098], [-6.993, 6.654, 13.248], [-8.312, 8.366, 10.826], [-3.123, 5.937, 11.311], [2.031, 8.412, 11.779], [-7.644, 10.656, 12.247], [1.124, 5.562, 11.987], [-3.739, 10.646, 12.578], [-2.75, 2.898, 12.799], [-4.44, 6.669, 13.309], [-1.097, 6.696, 13.321], [-5.814, 9.222, 13.84], [-0.013, 3.336, 13.56], [-5.224, 1.873, 14.048], [-5.706, 4.733, 14.298], [2.644, 5.88, 14.582], [-9.097, 6.723, 14.9], [-2.921, 4.495, 15.139], [-8.138, 3.589, 15.491], [-2.19, 0.843, 15.109], [-3.315, 7.769, 15.446], [-6.94, 10.004, 16.707], [-5.404, 3.566, 16.924], [0.043, 4.914, 16.39], [0.738, 1.088, 16.34], [-6.234, 6.821, 16.405], [-0.681, 8.079, 16.882], [-9.173, 7.848, 18.155], [-3.895, 9.265, 18.142], [-2.25, 2.579, 17.763], [2.256, 7.126, 18.053], [-8.076, 4.751, 18.784], [-3.392, 5.825, 18.4], [-6.798, 10.529, 19.79], [-5.144, 2.948, 19.901], [-0.221, 4.862, 19.515], [0.569, 1.638, 19.432], [-6.174, 7.158, 19.564], [-0.981, 7.89, 19.963]]}}, {"contact_face": "(0001)", "contact_strains_percent": [5.1, 1.1], "area_angstrom2": 80.3, "formula": "In15Se46Y33Zn38", "electron_barrier_eV": 0.39, "hole_barrier_eV": 1.9, "interface_energy_J_per_m2": -1.8, "k_mesh": [6, 2, 1], "largest_force_eV_per_angstrom": 0.056, "relaxation_settled": true, "thickest_mixed_layer_angstrom": 4.3, "contact_atoms": 48, "contact_atoms_over_3.6_angstrom_from_the_semiconductors": 26, "structure_from_the_learned_potential": {"lattice_angstrom": [[4.007, 4.007, 0.0], [-12.022, 8.015, 0.0], [4.868, -0.298, 41.601]], "species": ["Se", "In", "In", "In", "Y", "Y", "Y", "Zn", "Se", "Y", "Se", "Y", "Se", "Y", "Se", "Zn", "Zn", "Zn", "Se", "Se", "Se", "Se", "Se", "Zn", "Zn", "Zn", "Zn", "Zn", "Se", "Se", "Se", "Se", "Se", "Zn", "Zn", "Zn", "Zn", "Zn", "Se", "Se", "Se", "Se", "Se", "Zn", "Zn", "Zn", "Zn", "Zn", "Se", "Se", "Se", "Se", "Se", "Zn", "Zn", "Zn", "Zn", "Zn", "Se", "Se", "Se", "Se", "Se", "Zn", "Zn", "Zn", "Zn", "Zn", "Se", "Se", "Se", "Se", "Se", "Zn", "Zn", "Zn", "Zn", "Zn", "Se", "Se", "Se", "Se", "Se", "Zn", "Zn", "Zn", "Y", "Se", "Se", "Se", "Y", "Se", "Y", "Y", "Se", "Se", "Y", "Y", "In", "In", "In", "Zn", "Y", "Y", "Y", "In", "In", "In", "Y", "Y", "Y", "Y", "Y", "Y", "In", "In", "In", "Y", "Y", "Y", "Y", "Y", "Y", "In", "In", "In", "Y", "Y", "Y", "Y", "Y", "Y"], "cartesian_positions_angstrom": [[-4.998, 6.417, -14.692], [-1.13, 5.958, -14.086], [1.675, 4.986, -14.56], [-9.172, 7.556, -14.313], [0.367, 2.217, -14.268], [-6.032, 7.878, -12.479], [-2.079, 4.074, -11.498], [-8.045, 5.9, -11.996], [-7.823, 10.167, -11.618], [-2.013, 7.849, -11.515], [-4.126, 5.969, -11.219], [2.165, 4.11, -11.506], [0.065, 2.19, -11.391], [-9.879, 8.27, -11.387], [0.083, 5.965, -10.926], [-6.506, 6.22, -9.856], [-5.464, 9.802, -9.904], [-2.505, 1.987, -8.828], [-6.091, 4.061, -8.614], [-2.005, 4.225, -8.517], [-9.968, 7.946, -8.583], [2.06, 3.758, -8.533], [-6.039, 8.042, -8.383], [-4.108, 4.11, -7.147], [-3.967, 8.003, -7.069], [-11.956, 7.964, -7.125], [-0.004, 3.955, -7.07], [-8.08, 8.036, -7.032], [0.001, 1.957, -5.696], [-8.015, 6.01, -5.666], [-8.017, 10.027, -5.653], [0.009, 6.042, -5.742], [-4.009, 6.021, -5.661], [-6.011, 10.018, -4.25], [-2.004, 6.011, -4.25], [-6.011, 6.011, -4.25], [2.004, 2.004, -4.25], [-2.004, 2.004, -4.25], [-10.018, 8.014, -2.834], [-2.004, 8.014, -2.834], [-6.011, 8.014, -2.834], [2.004, 4.007, -2.834], [-2.004, 4.007, -2.834], [-4.007, 8.014, -1.417], [0.0, 4.007, -1.417], [-4.007, 4.007, -1.417], [-8.014, 8.014, -1.417], [0.0, 0.0, -1.417], [-8.014, 6.011, 0.0], [0.0, 6.011, 0.0], [-4.007, 6.011, 0.0], [-8.014, 10.018, 0.0], [0.0, 2.004, 0.0], [-2.004, 6.011, 1.417], [2.004, 2.004, 1.417], [-2.004, 2.004, 1.417], [-6.011, 6.011, 1.417], [-6.011, 10.018, 1.417], [-2.004, 8.014, 2.834], [2.004, 4.007, 2.834], [-2.004, 4.007, 2.834], [-6.011, 8.014, 2.834], [-10.018, 8.014, 2.834], [0.0, 4.007, 4.25], [-8.014, 8.014, 4.25], [0.0, 0.0, 4.25], [-4.007, 4.007, 4.25], [-4.007, 8.014, 4.25], [0.024, 6.006, 5.668], [-8.027, 10.017, 5.729], [-0.01, 1.979, 5.682], [-3.992, 6.027, 5.657], [-8.052, 6.024, 5.682], [-10.057, 9.887, 7.102], [-6.019, 6.112, 7.015], [-1.992, 2.045, 7.084], [-1.989, 5.997, 7.046], [-6.011, 10.026, 7.155], [1.764, 3.961, 8.466], [-5.783, 4.077, 8.319], [-6.091, 8.024, 8.586], [-1.958, 4.027, 8.568], [-9.96, 7.968, 8.688], [-0.162, -0.069, 9.527], [-3.838, 7.824, 9.346], [-3.943, 3.424, 10.066], [-0.029, 4.453, 10.6], [-3.702, 6.212, 11.211], [-0.193, 1.707, 11.216], [-7.876, 5.9, 11.357], [-5.924, 7.941, 11.548], [-7.926, 9.981, 11.626], [-9.929, 7.994, 11.752], [-5.707, 4.175, 12.355], [0.759, 4.283, 13.386], [-3.127, 3.841, 13.48], [-0.997, 2.062, 13.89], [-7.739, 9.711, 14.551], [-5.572, 7.328, 14.703], [-10.545, 8.472, 14.791], [-2.735, 7.576, 15.356], [-0.352, 5.916, 15.008], [-3.848, 4.696, 15.963], [1.562, 3.571, 16.078], [-8.36, 6.35, 15.89], [-2.501, 8.448, 18.163], [-1.476, 2.673, 17.574], [-8.063, 9.393, 17.955], [-0.636, 5.811, 17.912], [-11.155, 8.422, 17.77], [-5.541, 7.505, 17.918], [-3.624, 5.027, 19.578], [1.819, 3.531, 19.436], [-8.724, 6.459, 19.602], [-0.432, 5.799, 21.04], [-11.069, 8.542, 21.117], [-5.667, 7.254, 21.24], [-2.6, 8.159, 21.396], [-1.364, 2.728, 20.996], [-7.916, 9.452, 21.25], [-3.396, 5.147, 23.033], [1.774, 3.627, 22.744], [-8.888, 6.486, 23.262], [-2.588, 8.259, 24.565], [-1.189, 2.974, 24.273], [-8.125, 9.557, 24.426], [-0.24, 6.071, 24.133], [-11.266, 8.624, 24.421], [-5.622, 7.365, 24.442], [-2.613, 4.637, 26.688], [1.572, 3.809, 26.278], [-7.392, 6.233, 27.137]]}, "structure_relaxed_in_r2scan": {"lattice_angstrom": [[4.007, 4.007, 0.0], [-12.022, 8.015, 0.0], [4.82, -0.248, 41.611]], "species": ["Se", "In", "In", "In", "Y", "Y", "Y", "Zn", "Se", "Y", "Se", "Y", "Se", "Y", "Se", "Zn", "Zn", "Zn", "Se", "Se", "Se", "Se", "Se", "Zn", "Zn", "Zn", "Zn", "Zn", "Se", "Se", "Se", "Se", "Se", "Zn", "Zn", "Zn", "Zn", "Zn", "Se", "Se", "Se", "Se", "Se", "Zn", "Zn", "Zn", "Zn", "Zn", "Se", "Se", "Se", "Se", "Se", "Zn", "Zn", "Zn", "Zn", "Zn", "Se", "Se", "Se", "Se", "Se", "Zn", "Zn", "Zn", "Zn", "Zn", "Se", "Se", "Se", "Se", "Se", "Zn", "Zn", "Zn", "Zn", "Zn", "Se", "Se", "Se", "Se", "Se", "Zn", "Zn", "Zn", "Y", "Se", "Se", "Se", "Y", "Se", "Y", "Y", "Se", "Se", "Y", "Y", "In", "In", "In", "Zn", "Y", "Y", "Y", "In", "In", "In", "Y", "Y", "Y", "Y", "Y", "Y", "In", "In", "In", "Y", "Y", "Y", "Y", "Y", "Y", "In", "In", "In", "Y", "Y", "Y", "Y", "Y", "Y"], "cartesian_positions_angstrom": [[-5.014, 6.472, -14.736], [-1.172, 5.962, -14.102], [1.637, 5.009, -14.504], [-9.249, 7.499, -14.28], [0.375, 2.144, -14.245], [-6.032, 7.897, -12.468], [-2.091, 4.061, -11.562], [-8.039, 5.897, -11.967], [-7.862, 10.131, -11.522], [-2.009, 7.844, -11.487], [-4.12, 5.974, -11.286], [2.156, 4.091, -11.536], [0.045, 2.19, -11.344], [-9.932, 8.259, -11.398], [0.078, 5.977, -10.888], [-6.57, 6.245, -9.867], [-5.47, 9.794, -9.893], [-2.519, 1.978, -8.85], [-6.088, 4.098, -8.589], [-1.988, 4.213, -8.508], [-9.961, 7.94, -8.564], [2.055, 3.754, -8.512], [-6.028, 8.036, -8.364], [-4.092, 4.116, -7.167], [-3.959, 8.0, -7.06], [-11.952, 7.966, -7.143], [0.002, 3.958, -7.064], [-8.078, 8.047, -7.034], [0.003, 1.958, -5.682], [-8.014, 6.013, -5.65], [-8.018, 10.034, -5.637], [0.005, 6.048, -5.719], [-4.005, 6.017, -5.644], [-6.011, 10.018, -4.25], [-2.004, 6.011, -4.25], [-6.011, 6.011, -4.25], [2.004, 2.004, -4.25], [-2.004, 2.004, -4.25], [-10.018, 8.014, -2.834], [-2.004, 8.014, -2.834], [-6.011, 8.014, -2.834], [2.004, 4.007, -2.834], [-2.004, 4.007, -2.834], [-4.007, 8.014, -1.417], [0.0, 4.007, -1.417], [-4.007, 4.007, -1.417], [-8.014, 8.014, -1.417], [0.0, 0.0, -1.417], [-8.014, 6.011, 0.0], [0.0, 6.011, 0.0], [-4.007, 6.011, 0.0], [-8.014, 10.018, 0.0], [0.0, 2.004, 0.0], [-2.004, 6.011, 1.417], [2.004, 2.004, 1.417], [-2.004, 2.004, 1.417], [-6.011, 6.011, 1.417], [-6.011, 10.018, 1.417], [-2.004, 8.014, 2.834], [2.004, 4.007, 2.834], [-2.004, 4.007, 2.834], [-6.011, 8.014, 2.834], [-10.018, 8.014, 2.834], [0.0, 4.007, 4.25], [-8.014, 8.014, 4.25], [0.0, 0.0, 4.25], [-4.007, 4.007, 4.25], [-4.007, 8.014, 4.25], [0.026, 6.004, 5.654], [-8.043, 10.02, 5.712], [-0.019, 1.984, 5.674], [-3.981, 6.027, 5.637], [-8.062, 6.032, 5.664], [-10.068, 9.895, 7.111], [-6.019, 6.124, 7.002], [-2.001, 2.056, 7.108], [-1.986, 5.994, 7.068], [-6.029, 10.04, 7.153], [1.753, 3.966, 8.463], [-5.785, 4.093, 8.296], [-6.092, 8.04, 8.539], [-1.973, 4.028, 8.574], [-9.989, 7.982, 8.672], [-0.184, 0.014, 9.548], [-3.839, 7.897, 9.343], [-3.975, 3.479, 10.067], [-0.026, 4.445, 10.628], [-3.736, 6.207, 11.147], [-0.215, 1.717, 11.272], [-7.889, 5.899, 11.318], [-5.924, 7.933, 11.542], [-7.904, 9.976, 11.72], [-9.928, 8.017, 11.764], [-5.764, 4.179, 12.45], [0.878, 4.254, 13.337], [-3.118, 3.856, 13.386], [-1.028, 2.173, 13.981], [-7.643, 9.649, 14.681], [-5.529, 7.363, 14.629], [-10.537, 8.48, 14.786], [-2.71, 7.422, 15.41], [-0.372, 5.742, 14.975], [-3.803, 4.56, 15.917], [1.639, 3.552, 16.005], [-8.28, 6.248, 15.775], [-2.457, 8.47, 18.153], [-1.458, 2.625, 17.576], [-8.06, 9.399, 17.964], [-0.645, 5.758, 17.841], [-11.117, 8.408, 17.773], [-5.517, 7.517, 17.822], [-3.571, 4.975, 19.499], [1.817, 3.472, 19.474], [-8.676, 6.461, 19.573], [-0.427, 5.626, 20.999], [-11.009, 8.494, 21.155], [-5.606, 7.17, 21.182], [-2.531, 8.105, 21.388], [-1.364, 2.6, 21.028], [-7.813, 9.411, 21.276], [-3.386, 5.158, 22.992], [1.779, 3.561, 22.772], [-8.902, 6.573, 23.32], [-2.488, 8.361, 24.534], [-1.215, 3.032, 24.32], [-8.15, 9.515, 24.456], [-0.255, 6.133, 24.068], [-11.377, 8.624, 24.486], [-5.51, 7.406, 24.452], [-2.685, 4.742, 26.67], [1.489, 3.848, 26.316], [-7.512, 6.267, 27.087]]}}], "notes_on_the_results": {"notes": ["in cells 1, 2 and 3 the two interfaces together are rich in the semiconductor's anions, as the search could choose among a face's endings and add atoms; a real contact with fewer to draw on could have another barrier", "at electron barriers under 0.22 eV the Fermi level is inside r²SCAN's own conduction band, whose electrons may hold the barrier up", "in all of its cells the two crystals have mixed, so the interface isn't abrupt: the barrier there is that of the mixed layer found, and not of the contact's own crystal and face, and the interface energy includes the heat of that reaction, as far as this thin cell and short search let it go", "the search could add or remove atoms at the chemical potentials given, as if from a reservoir, and the interface energy includes what that gained; had the two crystals been their only source, with pure elements left over, the same cells would give −0.98 J/m², or less if those elements reacted in turn", "the calculated gap is 0.2 to 0.4 eV narrower than the measured one"]}, "run_times": ["structure search with the learned potential PET-MAD, 3 runs (75 to 169 atoms): 373 to 1,107 s each on 16 vCPUs (AMD EPYC).", "r²SCAN relaxation in our DFT code, 2 runs (75 to 132 atoms): 137 to 368 s each on 16 vCPUs (Intel Xeon).", "r²SCAN single point in our DFT code (75 atoms): 314 s on 16 vCPUs (AMD EPYC).", "r²SCAN relaxation in our DFT code (169 atoms): 201 s on 60 vCPUs (AMD EPYC).", "r²SCAN single point in our DFT code, 2 runs (132 to 169 atoms): 85 to 173 s each on 60 vCPUs (AMD EPYC)."]}